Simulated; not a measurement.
{"formula": "SrRu2P2", "space_group": "I4/mmm", "property": "orbital make-up of the electronic states", "method": {"name": "r²SCAN, with Löwdin's projections of the states", "program": "our DFT code", "known_error": "In our tests on 61 crystals, our DFT code and VASP agreed within 0.05 eV on a centre and 1 point on a share nine times in ten, but another choice of orbitals often changes a share by 10 to 60% of itself, and typically moves a centre by 0.1 eV, or by 0.3 for an early metal's d and 0.7 for a metal's p."}, "notes": ["Our DFT code projects the states on free atoms' orbitals, made orthogonal by Löwdin's method, and our own script averages over energy, so counts and shares are approximate.", "A shell's centre is the mean energy of the middle 80% of its filled states, over all its element's atoms, and its marks are the means around their 10% and 90% points. Its count includes its share of the bonds, so a formally empty shell has one too.", "Energies are from the Fermi level, and states are counted down to −12 eV, or −17 for P 3p. A shell may have gaps between its marks, so its centre is a mean and needn't be a level. Weight in a distant band can pull a mark far out, and the centre too.", "Densities of states are of both spins, and are converged to about 5%, except beside narrow peaks and in dips. Those at the Fermi level are averaged over about 0.1 eV, so beside a steep edge they take in its tail.", "The rest of the states lies in shells that aren't named, such as most elements' outer s, or in no orbital, as between the atoms. Most metals' empty p shells aren't projected on, so their neighbours' counts and shares take in part of that weight.", "The empty d shell of Sr is projected on for the shares, and not for the counts.", "The d shell of Sr is wide enough to take in part of the neighbours' states, so its weight at the Fermi level can be too high."], "structure": {"cell": {"a": 4.029, "c": 11.359}, "sites": [["Sr", "2a", 0, 0, 0], ["Ru", "4d", 0, 0.5, 0.25], ["P", "4e", 0, 0, 0.3496]], "relaxed_in": "r²SCAN", "starting_structure": "a calculated one from the Materials Project"}, "values": {"filled_shells": {"Ru 4d": {"electrons_per_atom": 7.6, "centre_eV": -2.99, "lower_mark_eV": -6.0, "upper_mark_eV": -0.9}, "P 3p": {"electrons_per_atom": 3.6, "centre_eV": -4.52, "lower_mark_eV": -6.1, "upper_mark_eV": -1.7}}, "states_at_the_fermi_level_per_eV_per_atom": 0.31, "mean_states_per_eV_per_atom_in_ranges_from_the_fermi_level": {"−1.5 to 0 eV": 0.64, "−0.3 to 0 eV": 0.35, "0 to 0.3 eV": 0.28, "0 to 1.5 eV": 0.34}, "shares_at_the_fermi_level_percent": {"Ru 4d": 52, "P 3p": 27, "Sr 4d": 9, "the rest": 12}, "states_at_the_fermi_level_per_eV_per_atom_of_its_element": {"Sr 4d": 0.15, "Ru 4d": 0.41, "P 3p": 0.21}}, "ground_state": {"method": "r²SCAN", "program": "our DFT code", "energy_above_hull_meV_per_atom": 0, "magnetic_order": "none"}, "notes_on_the_results": {"notes": ["Within 1.5 eV of the Fermi level the density of states, per eV and atom and averaged over about 0.1 eV, is highest (1.14) at −1.00 eV. It stays above half of that from −2.28 to −0.73 eV. Within 1.5 eV of the Fermi level it is lowest (0.27) at +0.30 eV."]}, "run_times": {"this_property": ["Our DFT code, r²SCAN single point with density of states, 2 runs (5 atoms, 9×9×9 k-mesh, 17×17×17 k-mesh for the density of states): 23 to 32 s each on 4 vCPUs.", "Of these, the runs added for the analysis of the shells used 92 vCPU-seconds.", "Of these, the runs added for the analysis of the Fermi level used 2.1 vCPU-minutes."]}}